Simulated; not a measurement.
{"formula": "MnFeS2", "space_group": "P-4m2", "property": "electronic permittivity and Born charges", "method": {"name": "HSE06 perturbation theory, with the ions held, on the structure from r²SCAN+rVV10, in its magnetic order", "program": "dft", "known_error": "In our tests of HSE06 on 15 magnetic insulators, beside four in which it gave no value or didn't finish, the electronic permittivity was typically 6% from the measured one, and no crystal's mean error was much over 10%, except in two compounds of Eu, whose values were 20 and 51% too high, but no tested crystal was made of layers or chains."}, "notes": ["The indices and the reflectance, at normal incidence, hold well below the gap and above the vibrations, and the polarisability is by Clausius and Mossotti's relation. A single permittivity is a mean over directions, and the single index and the reflectance follow from the mean electronic permittivity. The principal indices are listed lowest first, and the birefringence is their spread.", "Tensors have x along a and y in the plane of a and b, and a Born tensor is that of the atom at its site's listed position, with a row for each direction of the field.", "The structure's stability wasn't tested in HSE06.", "The remaining notes are on the crystal's structure and ground state.", "r²SCAN's large moments can open a gap in a chalcogenide or pnictide of Fe, Co or Ni that is really a metal, as FeSe is, though a real gap may also be over twice as wide.", "r²SCAN+rVV10 can choose the wrong magnetic order, or give one to a crystal that really has none."], "caution": "Some of these results are doubtful; see the notes after them.", "values": {"electronic_permittivity": 6.48, "refractive_index": 2.55, "principal_refractive_indices": [2.195, 2.704, 2.704], "birefringence": 0.509, "reflectance_below_the_gap": 0.19, "electronic_polarisability_Å3_per_formula_unit": 11.7, "electronic_permittivity_tensor": [[7.31, 0, 0], [0, 7.31, 0], [0, 0, 4.82]], "born_charges_e": [{"site": "Mn", "mean": 1.47, "tensor": [[1.78, 0, 0], [0, 1.78, 0], [0, 0, 0.86]]}, {"site": "Fe", "mean": 1.78, "tensor": [[2.09, 0, 0], [0, 2.09, 0], [0, 0, 1.17]]}, {"site": "S", "mean": -1.62, "tensor": [[-2.11, 0, 0], [0, -1.76, 0], [0, 0, -1.01]]}]}, "structure": {"cell": {"a": 3.99, "c": 4.768}, "sites": [["Mn", "1a", 0, 0, 0], ["Fe", "1b", 0.5, 0.5, 0], ["S", "2g", 0, 0.5, 0.2588]], "relaxed_in": "r²SCAN+rVV10", "starting_structure": "a calculated one from the Alexandria database"}, "ground_state": {"method": "r²SCAN+rVV10", "program": "dft", "energy_above_hull_meV_per_atom": 111, "magnetic_order": "ferrimagnetic"}, "notes_on_the_results": {"notes": ["Where the gap without exact exchange is narrow or closed, as it is here, HSE06's electronic permittivity can be far off.", "The remaining notes are on the crystal's structure and ground state.", "The crystal's relaxation moved far from the starting structure.", "Another structure of this formula, one from Alexandria in space group P4/mmm, lies 26 meV per atom below the crystal."]}, "run_times": {"this_property": ["HSE06 single point (4 atoms, 96 k-points, spin-polarised): 14 s on 16 vCPUs (Intel Xeon).", "HSE06 DFPT permittivity and Born charges with their ground state (4 atoms, 96 k-points, further k-points of its own for the field's response, spin-polarised): 69 s on 16 vCPUs (AMD EPYC).", "Together these used 22 vCPU-minutes."]}}